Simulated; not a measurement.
{"formula": "Sc5ZrAl3", "space_group": "P6_3/mcm", "property": "relaxed structure and formation energy", "method": {"name": "r²SCAN", "program": "dft", "known_error": "On alloys and other crystals with few anions or none in our tests, it missed measured formation enthalpies by 0.05 eV per atom and volumes by 1.5% on average. Its competing phases and elements may have used any of our builds. Put on one zero, their energies agreed within 0.13 meV per atom in nine of ten, but about one magnetic run in fifty ended in another state."}, "notes": ["A learned potential took the relaxation's first steps, and DFT finished it. No distortion of lower symmetry was looked for, except any that an order of spins or orbitals brings, so the crystal may be unstable against one.", "The hull is built from a list of measured and predicted phases of these elements, in the same method. Most of those were relaxed by a learned potential and then loosely by DFT, which in a few left the potential's cell as it was.", "In our tests the cohesive energies of 22 transition metals missed by 0.4 eV per atom on average, and a compound carries its elements' errors in proportion.", "The states at the Fermi level are averaged over about 0.1 eV.", "A label such as Sc1 counts that element's sites, in the structure's order.", "The formation energy is relative to hcp Sc (ferromagnetic in r²SCAN, unlike the real metal; the moments lower that metal by about 40 meV per Sc atom), ω-Zr (lower in r²SCAN than its usual form) and fcc Al.", "Our list of phases has no other structure of this formula, so none was compared.", "r²SCAN can give a metal moments that are too large, or that the real one lacks, and can choose the wrong order."], "caution": "Some of these results are doubtful; see the notes after them.", "structure": {"cell": {"a": 8.466, "c": 6.135}, "sites": [["Sc", "4d", "1/3", "2/3", 0], ["Sc", "6g", 0.3312, 0, 0.25], ["Zr", "2b", 0, 0, 0], ["Al", "6g", 0.6658, 0, 0.25]], "relaxed_in": "r²SCAN", "before_relaxation": {"source": "a calculated one from the Alexandria database", "space_group": "P6_3/mcm", "cell": {"a": 8.468, "c": 6.117}, "sites": [["Sc", "4d", "1/3", "2/3", 0], ["Sc", "6g", 0.3331, 0, 0.25], ["Zr", "2b", 0, 0, 0], ["Al", "6g", 0.6671, 0, 0.25]]}}, "values": {"formation_energy_eV_per_atom": -0.375, "energy_above_hull_meV_per_atom": 9, "cohesive_energy_eV_per_atom": 4.44, "band_gap_eV": 0.0, "states_at_fermi_level_per_eV_per_atom": 0.83, "unenhanced_sommerfeld_coefficient_mJ_per_K2_per_mol_of_atoms": 1.97, "density_g_per_cm3": 3.46, "volume_Å3_per_atom": 21.15, "magnetic_order": "ferrimagnetic", "kind_of_order_is_decided_in_this_method": true, "net_moment_μB_per_formula_unit": 1.0, "dimensions_of_bonding": 3, "is_polar": false, "nearest_neighbours_Å": {"Sc–Al": 2.82, "Sc–Sc": 3.07, "Zr–Zr": 3.07}, "neighbours": {"Sc1": "8 Sc (2 at 3.07 and 6 at 3.22 Å) and 6 Al at 3.21 Å", "Sc2": "5 Al (2 at 2.82, 1 at 2.83 and 2 at 3.07 Å), 2 Zr at 3.20 Å and 4 Sc at 3.22 Å", "Zr": "2 Zr at 3.07 Å, 6 Sc at 3.20 Å and 6 Al at 3.22 Å", "Al": "9 Sc at 2.82 to 3.21 Å and 2 Zr at 3.22 Å"}, "lowest_mixture_of_other_formulas": [{"formula": "Sc2Al", "space_group": "P6_3/mmc", "share_of_atoms": 0.583, "formation_energy_eV_per_atom": -0.376, "structure_is_from": "the Materials Project"}, {"formula": "Sc3Al", "space_group": "P6_3/mmc", "share_of_atoms": 0.222, "formation_energy_eV_per_atom": -0.295, "structure_is_from": "the Materials Project"}, {"formula": "Zr4Al3", "space_group": "P6/mmm", "share_of_atoms": 0.194, "formation_energy_eV_per_atom": -0.512, "structure_is_from": "the Materials Project"}], "energy_above_that_mixture_meV_per_atom": 9}, "notes_on_the_results": {"notes": ["The relaxed crystal is itself among the listed phases, one from Alexandria.", "In its magnetic order, a distortion shifts atoms by up to 0.02 Å, which is averaged out in the structure that is given."]}, "run_times": {"relaxation_and_ground_state": ["The learned potential PET-MAD, first guess at the structure, which DFT may not use (18 atoms): 11 s on 4 vCPUs (Intel Xeon).", "r²SCAN single point, 2 runs (18 atoms): 14 s (175 k-points, light settings) and 17 s (36 k-points, spin-polarised) on 4 vCPUs (AMD EPYC).", "r²SCAN single point, 27 runs (spin-polarised): from 9 s (18 atoms, 175 k-points, light settings) to 4.3 min (36 atoms, 144 k-points, light settings) on 16 vCPUs (AMD EPYC), summing to 22 min.", "r²SCAN relaxation, 3 runs (spin-polarised): from 16 s (18 atoms, 150 k-points, 4 steps) to 3.2 min (36 atoms, 144 k-points, 5 steps) on 16 vCPUs (AMD EPYC), summing to 3.9 min.", "r²SCAN single point, 2 runs (spin-polarised, light settings): 2.1 min (36 atoms, 126 k-points) and 3.4 min (18 atoms, 175 k-points) on 16 vCPUs (AMD EPYC).", "r²SCAN single point with band energies (36 atoms, 144 k-points, bands at 84 k-points, spin-polarised): 2.7 min on 16 vCPUs (AMD EPYC).", "Together these used 9.0 vCPU-hours."]}}